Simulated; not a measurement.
{"formula": "HgBeSe2", "space_group": "I-42d", "property": "point defect", "of": {"defect": "Se on Hg's site"}, "method": {"name": "r²SCAN supercell at one k-point, searched from several starting structures in PBEsol, corrected for its size, and set against HSE06's band edges", "program": "VASP 6.6.1, with our DFT code for the band edges and the permittivity, and pydefect 0.10.1 for the correction"}, "notes": ["Charges from +4 to −2 were calculated, in a supercell of 48 atoms whose images lie 10.6 Å apart. There, at one mean-value k-point, away from Γ, VASP relaxed 27 defect structures with PBEsol, and then, with r²SCAN, the best at each charge that the defect held. A relaxation stops, often at its first step in the second functional, once it is predicted to gain under 4 meV more in the first or 8 meV in the second, and that gain is counted. One that runs out of steps may have up to 50 meV left. The size correction (after Kumagai and Oba) uses a static permittivity of 14.3 to 17.9 by axis.", "The remaining notes are on the crystal's structure and ground state.", "The gap in r²SCAN is typically 20 to 30% too narrow, by our tests."], "caution": "Some of these results are doubtful; see the notes after them.", "values": {"host_band_gap_eV": 1.86, "stable_charges": [2, 1, 0, -2], "further_charges_may_be_stable": true, "transition_levels": [{"charges": "+2/+1", "above_valence_band_eV": 0.11, "below_conduction_band_eV": 1.75}, {"charges": "+1/0", "above_valence_band_eV": 0.47, "below_conduction_band_eV": 1.39}, {"charges": "0/-2", "above_valence_band_eV": 1.55, "below_conduction_band_eV": 0.3}], "formation_energy_with_fermi_level_at_valence_band_top_eV": {"+2": 0.76, "+1": 0.87, "0": 1.34, "-1": 2.92, "-2": 4.45}, "formation_energy_with_fermi_level_in_mid_gap_eV": 1.34, "growth_for_these_energies": {"favours_the_defect": "most", "chemical_potentials_from_elements_at_0_K_eV": {"Se": 0.0, "Hg": -0.52}, "in_equilibrium_with": ["the phases into which the crystal would decompose, in its place", "elemental Se", "solid HgSe from the Materials Project"]}, "opposite_growth": {"chemical_potentials_from_elements_at_0_K_eV": {"Se": -0.52, "Hg": 0.0}, "in_equilibrium_with": ["the phases into which the crystal would decompose, in its place", "elemental Hg", "solid HgSe from the Materials Project"], "adds_to_formation_energy_eV": 1.04}, "unpaired_electrons": {"+2": 0, "+1": 1, "0": 0, "-2": 0}, "capture_of_a_carrier": {"charge_before": 1, "captures": "electron", "zero_phonon_line_eV": 1.39, "relaxation_energy_eV": 0.47, "mean_phonon_energy_meV": 27, "huang_rhys_factor": 17.1, "classical_barrier_to_nonradiative_capture_eV": 0.45, "emission_peak_if_radiative_eV": 0.92, "emission_width_at_300_K_eV": 0.38}}, "structure": {"cell": {"a": 5.743, "c": 10.849}, "sites": [["Hg", "4a", 0, 0, 0], ["Be", "4b", 0, 0, 0.5], ["Se", "8d", 0.3128, 0.25, 0.125]], "relaxed_in": "r²SCAN", "starting_structure": "a calculated one from the Alexandria database"}, "ground_state": {"method": "r²SCAN", "program": "our DFT code", "energy_above_hull_meV_per_atom": 30, "magnetic_order": "none"}, "notes_on_the_results": {"notes": ["Aligned by the mean electrostatic potential, HSE06's valence-band top lies 0.29 eV below r²SCAN's, and its conduction-band bottom 0.18 eV above r²SCAN's, whose gap is 1.38 eV with the supercell's settings. These values leave out spin–orbit coupling, which narrows the ground state's gap by 0.08 eV. Unless it is said below, a deep level stays put while those edges move, so its depth changes by that edge's shift.", "The level (0/−2) takes more than one electron at once, but there the charge −1 lies 0.03 eV higher, so near that a negative U isn't shown.", "At a charge of +2, it has 4 Se at 2.58 to 2.74 Å, where Hg had 4 Se at 2.67 Å. At a charge of +1, with one unpaired electron and 76% of the atoms' spin on two Se, it has 3 Se at 2.49 to 2.75 Å, where Hg had 4 Se at 2.67 Å (of which 1 Se is now 3.08 Å away), and lies 0.5 Å off the site. At a charge of 0, it has 3 Se at 2.45 to 2.71 Å, where Hg had 4 Se at 2.67 Å (of which 1 Se is now 3.39 Å away), and lies 0.8 Å off the site. At a charge of −2, it has 2 Se at 2.47 to 2.68 Å and 1 Hg at 2.68 Å, where Hg had 4 Se at 2.67 Å (of which 2 Se are now 3.50 to 3.58 Å away), and lies 1.4 Å off the site, and one Se atom has moved 0.7 Å away from the defect's site.", "These energies put the crystal 30 meV per atom above its competing phases of other formulas, which is within the functional's error, so it is taken as level with them, which narrows the chemical potentials' range or fixes them.", "At a charge of +1 the defect can capture an electron from the conduction-band bottom, which frees 1.39 eV. The atoms then move, by 5.0 amu^½ Å in mass-weighted distance, and give 0.47 eV to phonons, so the emission peaks at 0.92 eV. Of that relaxation, 0.11 eV is the correction for the cell's size, mostly for the ions' polarisation beyond it. The motion and its forces are only those within the cell. By the forces that set off that motion, the phonons' mean energy is 27 meV, and so the Huang–Rhys factor is 17. That makes the band 0.27 eV wide at half its height in the cold, and 0.38 eV at 300 K. The two states' parabolas cross 0.45 eV up, which is the classical barrier to capture without light. Any error in HSE06's gap passes into these energies. Stiff modes rule the phonons' mean energy, so the Huang–Rhys factor is a lower bound. In our tests in GaN, this method's emission peaks were 0.15 to 0.9 eV too low.", "That near the valence-band top, and at so high a charge, (+2/+1) may not lie in the gap at all, given the error of the correction for the cell's size.", "The level (+2/+1) lies inside r²SCAN's own valence band, and would leave the gap if it moved with that edge to HSE06's. Only the nearest neighbours are listed, so longer bonds may be left out."], "on_the_method": {"known_error": "This sort of defect wasn't checked systematically, but donors' levels deeper than 0.1 eV were 0.4 eV from measured ones on average, and anion vacancies' 0.6 eV; formation energies were 0.5 eV off for Schottky and Frenkel pairs, nearly all in halides, and a like calculation of neutral oxygen vacancies was 0.8 eV off."}}, "run_times": {"this_property": ["Our DFT code, r²SCAN single point (8 atoms, 75 k-points): 6 s on 4 vCPUs (AMD EPYC).", "Our DFT code, HSE06 single point with band energies (8 atoms, 75 k-points, bands at 1 k-point): 32 s on 16 vCPUs (AMD EPYC).", "Our DFT code, r²SCAN single point with band energies (8 atoms, 5×5×5 k-mesh, bands at 4 k-points): 8 s on 4 vCPUs (AMD EPYC).", "Our DFT code, r²SCAN DFPT Γ-point phonons, permittivity and Born charges with their ground state (8 atoms, 147 k-points, further k-points of its own for the field's response): 46 s on 16 vCPUs (AMD EPYC).", "pydefect, finite-size charge corrections, 26 runs: 1 to 3 s each on 4 vCPUs, summing to 52 s.", "Its runs, timed or not, include those on the perfect crystal, and any on an element, but not those behind its hull of competing phases."]}}